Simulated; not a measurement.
{"material": "amorphous Dy₀.₆Ga₀.₄O₁.₅ on 4H-SiC", "family": "amorphous insulators on GaN and silicon carbide", "design": {"channel": "4H-SiC", "host": "Dy", "guest": "Ga", "share": 0.4, "nitrogen": 0}, "what": "one periodic stack of amorphous Dy₀.₆Ga₀.₄O₁.₅ and 4H-SiC(0001), with two interfaces", "formula": "Dy24Ga16C120H24O72Si120", "method": "Quenched from the melt with the learned potential PET-MAD, and partly relaxed in r²SCAN (our DFT code) with the channel's inner planes held. The barriers use this stack's line-up, HSE06 edges for the channel, and dielectric-dependent PBE0 edges for the vibrating glass. The channel is two mirrored halves, whose backs are capped with hydrogen and face each other across a gap.", "check_against_measurements": {"summary": "Barriers for holes were compared with 18 photoemission values from three groups, mostly of simple oxides on GaN. A change of insulator within one group's values was 0.63 eV off, against 1.03 eV for predicting no change, but among the metal oxides alone it was hardly better than predicting no change. Barriers for electrons failed the same check (1.6 eV off, no better than no change), and oxynitrides, the interface's own dipole and the other properties are unchecked.", "properties": {"barrier for holes": {"bar": "missed, with an error in a change of 0.63 eV, where 0.5 was allowed and predicting no change gives 1.03", "least_change_taken_as_resolved": "0.65 eV"}}, "failed": {"barrier for electrons": "an error in a change of 1.63 eV, against a bar of 0.50 and 1.60 for predicting no change"}}, "known_limit": "Against 12 measured cases on GaN and SiC, ten of this method's conduction edges were within about 0.8 eV, as often high as low. MgO's was about 3 eV too low, and that of an oxide of Al and Ti 1.5 eV too high. So a change in the barrier for electrons between insulators was no better than predicting none. Where our DFT code holds a lanthanide's 4f shell in the core, it uses pslibrary's PAW files with an added f projector. That projector was set by agreement with VASP, so a repeat in VASP isn't wholly independent.", "caveats": ["The learned potential treated Dy as Y. DFT has Dy with its 4f shell in the core, so the edges leave out any 4f levels.", "By our own rule, a cell is partly crystallised if its cations' strongest Bragg peak is over half a perfect crystal's. Glassy ones have 0.15 to 0.4 of it, and some lie between.", "The hybrid's gaps of these glasses can miss those of real films by about 2 eV either way. Silica's is 9.9 eV against a measured 8.9 (Afanas'ev and Stesmans, 2000), and MgO's barriers on GaN are 2.3 eV for holes and 0.1 for electrons, against a measured 1.2 and 2.8 (Supardan and colleagues, 2019)."], "quench_ps": 13.8, "partly_crystallised": false, "strongest_bragg_peak_of_the_cations": 0.328, "barriers_ev": {"electrons": 0.156, "holes": 2.044}, "r2scan_gap_at_one_k_point_ev": 2.724, "largest_force_left_ev_angstrom": 0.214, "structure_from_learned_potential": {"lattice_angstrom": [[9.228, 5.328, 0.0], [-9.228, 5.328, 0.0], [0.0, 0.0, 45.441]], "sites_fractional": [["Si", 0.0006, 0.5054, 0.6025], ["Si", 0.1685, 0.8384, 0.6047], ["Si", 0.0024, 0.0081, 0.6037], ["Si", 0.1684, 0.3404, 0.6032], ["Si", 0.3348, 0.6706, 0.6031], ["Si", 0.338, 0.1709, 0.6058], ["Si", 0.5072, 0.5065, 0.6046], ["Si", 0.6736, 0.8419, 0.6019], ["Si", 0.505, 0.0067, 0.6043], ["Si", 0.6736, 0.342, 0.6018], ["Si", 0.8356, 0.6718, 0.6018], ["Si", 0.8382, 0.1721, 0.6022], ["C", 0.1692, 0.6719, 0.5897], ["C", 0.3364, 0.0043, 0.5906], ["C", 0.1714, 0.1734, 0.5907], ["C", 0.338, 0.5044, 0.5904], ["C", 0.5015, 0.8379, 0.5899], ["C", 0.5028, 0.338, 0.5903], ["C", 0.6684, 0.6708, 0.5888], ["C", 0.8388, 0.0073, 0.5882], ["C", 0.6704, 0.1718, 0.5895], ["C", 0.8373, 0.5066, 0.588], ["C", 0.0032, 0.8404, 0.59], ["C", 0.0032, 0.3391, 0.5887], ["Si", 0.1672, 0.6679, 0.5479], ["Si", 0.3337, 0.0007, 0.5485], ["Si", 0.1676, 0.1678, 0.5483], ["Si", 0.3343, 0.5005, 0.548], ["Si", 0.4996, 0.8341, 0.548], ["Si", 0.4999, 0.334, 0.5482], ["Si", 0.6664, 0.6667, 0.5475], ["Si", 0.8346, 0.0013, 0.5473], ["Si", 0.6669, 0.1671, 0.5477], ["Si", 0.834, 0.501, 0.5471], ["Si", 0.0007, 0.8349, 0.548], ["Si", 0.0006, 0.3341, 0.5474], ["C", 0.1667, 0.5, 0.5339], ["C", 0.3333, 0.8333, 0.5339], ["C", 0.1667, 1.0, 0.5339], ["C", 0.3333, 0.3333, 0.5339], ["C", 0.5, 0.6667, 0.5339], ["C", 0.5, 0.1667, 0.5339], ["C", 0.6667, 0.5, 0.5339], ["C", 0.8333, 0.8333, 0.5339], ["C", 0.6667, 1.0, 0.5339], ["C", 0.8333, 0.3333, 0.5339], ["C", 0.0, 0.6667, 0.5339], ["C", 0.0, 0.1667, 0.5339], ["Si", 0.1667, 0.5, 0.4923], ["Si", 0.3333, 0.8333, 0.4923], ["Si", 0.1667, 1.0, 0.4923], ["Si", 0.3333, 0.3333, 0.4923], ["Si", 0.5, 0.6667, 0.4923], ["Si", 0.5, 0.1667, 0.4923], ["Si", 0.6667, 0.5, 0.4923], ["Si", 0.8333, 0.8333, 0.4923], ["Si", 0.6667, 1.0, 0.4923], ["Si", 0.8333, 0.3333, 0.4923], ["Si", 0.0, 0.6667, 0.4923], ["Si", 0.0, 0.1667, 0.4923], ["C", 0.1667, 0.6667, 0.4784], ["C", 0.3333, 0.0, 0.4784], ["C", 0.1667, 0.1667, 0.4784], ["C", 0.3333, 0.5, 0.4784], ["C", 0.5, 0.8333, 0.4784], ["C", 0.5, 0.3333, 0.4784], ["C", 0.6667, 0.6667, 0.4784], ["C", 0.8333, 0.0, 0.4784], ["C", 0.6667, 0.1667, 0.4784], ["C", 0.8333, 0.5, 0.4784], ["C", 0.0, 0.8333, 0.4784], ["C", 0.0, 0.3333, 0.4784], ["Si", 0.1667, 0.6667, 0.4368], ["Si", 0.3333, 0.0, 0.4368], ["Si", 0.1667, 0.1667, 0.4368], ["Si", 0.3333, 0.5, 0.4368], ["Si", 0.5, 0.8333, 0.4368], ["Si", 0.5, 0.3333, 0.4368], ["Si", 0.6667, 0.6667, 0.4368], ["Si", 0.8333, 0.0, 0.4368], ["Si", 0.6667, 0.1667, 0.4368], ["Si", 0.8333, 0.5, 0.4368], ["Si", 0.0, 0.8333, 0.4368], ["Si", 0.0, 0.3333, 0.4368], ["C", 1.0, 0.5, 0.4231], ["C", 0.1667, 0.8333, 0.4231], ["C", 0.0, 0.0, 0.4231], ["C", 0.1667, 0.3333, 0.4231], ["C", 0.3333, 0.6667, 0.4231], ["C", 0.3333, 0.1667, 0.4231], ["C", 0.5, 0.5, 0.4231], ["C", 0.6667, 0.8333, 0.4231], ["C", 0.5, 1.0, 0.4231], ["C", 0.6667, 0.3333, 0.4231], ["C", 0.8333, 0.6667, 0.4231], ["C", 0.8333, 0.1667, 0.4231], ["Si", 1.0, 0.5, 0.3814], ["Si", 0.1667, 0.8333, 0.3814], ["Si", 0.0, 0.0, 0.3814], ["Si", 0.1667, 0.3333, 0.3814], ["Si", 0.3333, 0.6667, 0.3814], ["Si", 0.3333, 0.1667, 0.3814], ["Si", 0.5, 0.5, 0.3814], ["Si", 0.6667, 0.8333, 0.3814], ["Si", 0.5, 1.0, 0.3814], ["Si", 0.6667, 0.3333, 0.3814], ["Si", 0.8333, 0.6667, 0.3814], ["Si", 0.8333, 0.1667, 0.3814], ["C", 0.1667, 0.6667, 0.3676], ["C", 0.3333, 0.0, 0.3676], ["C", 0.1667, 0.1667, 0.3676], ["C", 0.3333, 0.5, 0.3676], ["C", 0.5, 0.8333, 0.3676], ["C", 0.5, 0.3333, 0.3676], ["C", 0.6667, 0.6667, 0.3676], ["C", 0.8333, 0.0, 0.3676], ["C", 0.6667, 0.1667, 0.3676], ["C", 0.8333, 0.5, 0.3676], ["C", 0.0, 0.8333, 0.3676], ["C", 0.0, 0.3333, 0.3676], ["H", 0.1667, 0.6667, 0.344], ["H", 0.3333, 0.0, 0.344], ["H", 0.1667, 0.1667, 0.344], ["H", 0.3333, 0.5, 0.344], ["H", 0.5, 0.8333, 0.344], ["H", 0.5, 0.3333, 0.344], ["H", 0.6667, 0.6667, 0.344], ["H", 0.8333, 0.0, 0.344], ["H", 0.6667, 0.1667, 0.344], ["H", 0.8333, 0.5, 0.344], ["H", 0.0, 0.8333, 0.344], ["H", 0.0, 0.3333, 0.344], ["Si", 0.9958, 0.4991, 0.9995], ["Si", 0.1638, 0.8336, 0.0009], ["Si", 0.9989, 0.9989, 0.002], ["Si", 0.1594, 0.3313, 1.0], ["Si", 0.3321, 0.6631, 0.9984], ["Si", 0.3319, 0.1657, 0.9996], ["Si", 0.4997, 0.5003, 0.999], ["Si", 0.667, 0.8294, 0.9989], ["Si", 0.4969, 0.9936, 0.0007], ["Si", 0.6615, 0.3272, 0.0003], ["Si", 0.8297, 0.6623, 0.9996], ["Si", 0.8307, 0.1658, 0.9992], ["C", 0.165, 0.6655, 0.0126], ["C", 0.3312, 0.9989, 0.0141], ["C", 0.1659, 0.1674, 0.0139], ["C", 0.3307, 0.4968, 0.0129], ["C", 0.499, 0.8275, 0.0133], ["C", 0.4976, 0.3324, 0.0131], ["C", 0.6656, 0.6645, 0.0136], ["C", 0.8306, 0.999, 0.0133], ["C", 0.664, 0.1629, 0.0139], ["C", 0.8298, 0.4967, 0.0135], ["C", 0.9959, 0.8295, 0.0142], ["C", 0.9953, 0.3331, 0.0137], ["Si", 0.1666, 0.6664, 0.055], ["Si", 0.3329, 0.0, 0.0555], ["Si", 0.167, 0.1673, 0.0555], ["Si", 0.3331, 0.4996, 0.0549], ["Si", 0.4999, 0.8318, 0.055], ["Si", 0.4994, 0.3332, 0.0551], ["Si", 0.6664, 0.6664, 0.0553], ["Si", 0.8323, 0.9998, 0.0552], ["Si", 0.6665, 0.1661, 0.0554], ["Si", 0.8328, 0.4994, 0.0553], ["Si", 0.999, 0.8323, 0.0557], ["Si", 0.999, 0.3334, 0.0554], ["C", 0.1667, 0.5, 0.0691], ["C", 0.3333, 0.8333, 0.0691], ["C", 0.1667, 1.0, 0.0691], ["C", 0.3333, 0.3333, 0.0691], ["C", 0.5, 0.6667, 0.0691], ["C", 0.5, 0.1667, 0.0691], ["C", 0.6667, 0.5, 0.0691], ["C", 0.8333, 0.8333, 0.0691], ["C", 0.6667, 1.0, 0.0691], ["C", 0.8333, 0.3333, 0.0691], ["C", 0.0, 0.6667, 0.0691], ["C", 0.0, 0.1667, 0.0691], ["Si", 0.1667, 0.5, 0.1108], ["Si", 0.3333, 0.8333, 0.1108], ["Si", 0.1667, 1.0, 0.1108], ["Si", 0.3333, 0.3333, 0.1108], ["Si", 0.5, 0.6667, 0.1108], ["Si", 0.5, 0.1667, 0.1108], ["Si", 0.6667, 0.5, 0.1108], ["Si", 0.8333, 0.8333, 0.1108], ["Si", 0.6667, 1.0, 0.1108], ["Si", 0.8333, 0.3333, 0.1108], ["Si", 0.0, 0.6667, 0.1108], ["Si", 0.0, 0.1667, 0.1108], ["C", 0.1667, 0.6667, 0.1247], ["C", 0.3333, 0.0, 0.1247], ["C", 0.1667, 0.1667, 0.1247], ["C", 0.3333, 0.5, 0.1247], ["C", 0.5, 0.8333, 0.1247], ["C", 0.5, 0.3333, 0.1247], ["C", 0.6667, 0.6667, 0.1247], ["C", 0.8333, 0.0, 0.1247], ["C", 0.6667, 0.1667, 0.1247], ["C", 0.8333, 0.5, 0.1247], ["C", 0.0, 0.8333, 0.1247], ["C", 0.0, 0.3333, 0.1247], ["Si", 0.1667, 0.6667, 0.1662], ["Si", 0.3333, 0.0, 0.1662], ["Si", 0.1667, 0.1667, 0.1662], ["Si", 0.3333, 0.5, 0.1662], ["Si", 0.5, 0.8333, 0.1662], ["Si", 0.5, 0.3333, 0.1662], ["Si", 0.6667, 0.6667, 0.1662], ["Si", 0.8333, 0.0, 0.1662], ["Si", 0.6667, 0.1667, 0.1662], ["Si", 0.8333, 0.5, 0.1662], ["Si", 0.0, 0.8333, 0.1662], ["Si", 0.0, 0.3333, 0.1662], ["C", 1.0, 0.5, 0.18], ["C", 0.1667, 0.8333, 0.18], ["C", 0.0, 0.0, 0.18], ["C", 0.1667, 0.3333, 0.18], ["C", 0.3333, 0.6667, 0.18], ["C", 0.3333, 0.1667, 0.18], ["C", 0.5, 0.5, 0.18], ["C", 0.6667, 0.8333, 0.18], ["C", 0.5, 1.0, 0.18], ["C", 0.6667, 0.3333, 0.18], ["C", 0.8333, 0.6667, 0.18], ["C", 0.8333, 0.1667, 0.18], ["Si", 1.0, 0.5, 0.2216], ["Si", 0.1667, 0.8333, 0.2216], ["Si", 0.0, 0.0, 0.2216], ["Si", 0.1667, 0.3333, 0.2216], ["Si", 0.3333, 0.6667, 0.2216], ["Si", 0.3333, 0.1667, 0.2216], ["Si", 0.5, 0.5, 0.2216], ["Si", 0.6667, 0.8333, 0.2216], ["Si", 0.5, 1.0, 0.2216], ["Si", 0.6667, 0.3333, 0.2216], ["Si", 0.8333, 0.6667, 0.2216], ["Si", 0.8333, 0.1667, 0.2216], ["C", 0.1667, 0.6667, 0.2355], ["C", 0.3333, 0.0, 0.2355], ["C", 0.1667, 0.1667, 0.2355], ["C", 0.3333, 0.5, 0.2355], ["C", 0.5, 0.8333, 0.2355], ["C", 0.5, 0.3333, 0.2355], ["C", 0.6667, 0.6667, 0.2355], ["C", 0.8333, 0.0, 0.2355], ["C", 0.6667, 0.1667, 0.2355], ["C", 0.8333, 0.5, 0.2355], ["C", 0.0, 0.8333, 0.2355], ["C", 0.0, 0.3333, 0.2355], ["H", 0.1667, 0.6667, 0.2591], ["H", 0.3333, 0.0, 0.2591], ["H", 0.1667, 0.1667, 0.2591], ["H", 0.3333, 0.5, 0.2591], ["H", 0.5, 0.8333, 0.2591], ["H", 0.5, 0.3333, 0.2591], ["H", 0.6667, 0.6667, 0.2591], ["H", 0.8333, 0.0, 0.2591], ["H", 0.6667, 0.1667, 0.2591], ["H", 0.8333, 0.5, 0.2591], ["H", 0.0, 0.8333, 0.2591], ["H", 0.0, 0.3333, 0.2591], ["O", 0.8621, 0.675, 0.8146], ["O", 0.4101, 0.7914, 0.6943], ["O", 0.8462, 0.1773, 0.6385], ["Ga", 0.665, 0.6668, 0.9377], ["O", 0.4942, 0.5781, 0.7051], ["O", 0.5932, 0.3167, 0.8072], ["O", 0.2108, 0.5496, 0.8192], ["Dy", 0.5376, 0.7281, 0.6683], ["O", 0.5506, 0.7267, 0.8253], ["O", 0.3575, 0.7934, 0.8597], ["O", 0.6811, 0.0233, 0.9055], ["O", 0.3369, 0.3453, 0.8136], ["Ga", 0.8642, 0.6116, 0.7763], ["O", 0.7727, 0.8071, 0.9041], ["O", 0.1573, 0.8412, 0.9643], ["O", 0.1264, 0.5084, 0.6978], ["O", 0.8329, 0.668, 0.6377], ["O", 0.9991, 0.5061, 0.6384], ["O", 0.52, 0.5142, 0.642], ["Ga", 0.798, 0.4701, 0.9416], ["O", 0.0087, 0.999, 0.9663], ["Dy", 0.1652, 0.1464, 0.8755], ["Dy", 0.3455, 0.7757, 0.8084], ["O", 0.6861, 0.8546, 0.6367], ["O", 0.6644, 0.5278, 0.7633], ["Ga", 0.17, 0.3609, 0.8169], ["Dy", 0.7896, 0.3011, 0.8033], ["O", 0.3638, 0.3269, 0.8984], ["O", 0.7382, 0.0153, 0.8481], ["Dy", 0.582, 0.8246, 0.8761], ["Dy", 0.7278, 0.7012, 0.7282], ["O", 0.5977, 0.3565, 0.6891], ["Ga", 0.8245, 0.0192, 0.7159], ["O", 0.5061, 0.5141, 0.9627], ["Dy", 0.3398, 0.9315, 0.6763], ["O", 0.7033, 0.5301, 0.9149], ["Ga", 0.9936, 0.1734, 0.6612], ["O", 0.729, 0.2235, 0.7524], ["Dy", 0.116, 0.5392, 0.8628], ["O", 0.5213, 0.0898, 0.7052], ["O", 0.4047, 0.09, 0.7635], ["Ga", 0.6866, 0.9124, 0.8132], ["Dy", 0.9604, 0.3579, 0.7371], ["O", 0.4929, 0.9827, 0.9656], ["Ga", 0.1501, 0.5175, 0.6586], ["O", 0.5701, 0.9766, 0.7967], ["Dy", 0.3235, 0.6189, 0.7267], ["O", 0.6514, 0.5591, 0.8582], ["O", 0.3442, 0.1741, 0.6417], ["Dy", 0.5553, 0.2926, 0.7389], ["O", 0.1881, 0.8577, 0.8054], ["O", 0.9848, 0.4994, 0.962], ["O", 0.944, 0.7716, 0.753], ["Dy", 0.3604, 0.1439, 0.8086], ["O", 0.1578, 0.3502, 0.6404], ["O", 0.1001, 0.302, 0.8557], ["O", 0.1399, 0.333, 0.964], ["Ga", 0.9793, 0.0886, 0.7819], ["Dy", 0.1839, 0.8994, 0.7528], ["Dy", 0.8833, 0.729, 0.8741], ["O", 0.8234, 0.8829, 0.6922], ["O", 0.991, 0.2542, 0.7961], ["Dy", 0.8627, 0.0001, 0.9317], ["O", 0.1366, 0.2123, 0.6885], ["O", 0.8606, 0.1858, 0.6953], ["O", 0.8922, 0.39, 0.8472], ["O", 0.1828, 0.4045, 0.7471], ["Dy", 0.5767, 0.1196, 0.9303], ["O", 0.3275, 0.1602, 0.9631], ["Ga", 0.2767, 0.9029, 0.8744], ["O", 0.5164, 0.0186, 0.6406], ["Dy", 0.9849, 0.8369, 0.6719], ["O", 0.3493, 0.2646, 0.7249], ["O", 0.3219, 0.7806, 0.7575], ["O", 0.0025, 0.0208, 0.6401], ["Ga", 0.1694, 0.0081, 0.9458], ["Dy", 0.6793, 0.1963, 0.6701], ["Ga", 0.7139, 0.5124, 0.6634], ["O", 0.3558, 0.947, 0.9121], ["O", 0.0848, 0.9886, 0.911], ["Dy", 0.8572, 0.2075, 0.8747], ["O", 0.9291, 0.4845, 0.7725], ["Dy", 0.379, 0.3291, 0.6765], ["O", 0.5032, 0.624, 0.9075], ["Ga", 0.5409, 0.4785, 0.8898], ["O", 0.1642, 0.8402, 0.6407], ["O", 0.0019, 0.9309, 0.8503], ["Ga", 0.9849, 0.3392, 0.9374], ["Ga", 0.0148, 0.8738, 0.8125], ["O", 0.8397, 0.9146, 0.7951], ["O", 0.152, 0.5095, 0.9121], ["O", 0.3105, 0.0686, 0.8554], ["Dy", 0.3125, 0.4536, 0.9319], ["O", 0.6919, 0.3586, 0.6377], ["O", 0.0022, 0.2087, 0.9105], ["Ga", 0.1743, 0.248, 0.7284], ["O", 0.8257, 0.341, 0.9164], ["O", 0.6703, 0.884, 0.7377], ["Dy", 0.216, 0.7277, 0.9316], ["O", 0.6841, 0.8238, 0.9626], ["O", 0.9817, 0.1217, 0.7416], ["Dy", 0.5433, 0.9888, 0.7481], ["O", 0.8234, 0.629, 0.6939], ["O", 0.164, 0.9041, 0.704], ["O", 0.3243, 0.6537, 0.9624], ["O", 0.1276, 0.0492, 0.7876], ["O", 0.3265, 0.658, 0.64], ["O", 0.0935, 0.7263, 0.8841], ["Dy", 0.5822, 0.5247, 0.8129], ["O", 0.8189, 0.6453, 0.963], ["O", 0.6577, 0.3187, 0.964], ["O", 0.8369, 0.1703, 0.9628]]}, "structure_after_r2scan": {"lattice_angstrom": [[9.228, 5.328, 0.0], [-9.228, 5.328, 0.0], [0.0, 0.0, 45.441]], "sites_fractional": [["Si", 0.9987, 0.5032, 0.603], ["Si", 0.1688, 0.8362, 0.6041], ["Si", 0.0009, 0.0043, 0.6037], ["Si", 0.1667, 0.3383, 0.6026], ["Si", 0.3338, 0.6702, 0.6036], ["Si", 0.3369, 0.1696, 0.6051], ["Si", 0.5018, 0.5025, 0.6048], ["Si", 0.6699, 0.842, 0.6023], ["Si", 0.5022, 0.0042, 0.6037], ["Si", 0.671, 0.3376, 0.6022], ["Si", 0.8319, 0.6683, 0.6031], ["Si", 0.8385, 0.17, 0.6025], ["C", 0.1672, 0.669, 0.5897], ["C", 0.3346, 0.0028, 0.59], ["C", 0.1692, 0.171, 0.5905], ["C", 0.3355, 0.5034, 0.5904], ["C", 0.4991, 0.8361, 0.5895], ["C", 0.5024, 0.3367, 0.5902], ["C", 0.6665, 0.6698, 0.5899], ["C", 0.8375, 0.0046, 0.5883], ["C", 0.6697, 0.1693, 0.5896], ["C", 0.8349, 0.5041, 0.5889], ["C", 0.0008, 0.8362, 0.5906], ["C", 0.0015, 0.3382, 0.5887], ["Si", 0.1669, 0.6671, 0.548], ["Si", 0.3335, 0.0004, 0.5483], ["Si", 0.1671, 0.1673, 0.5483], ["Si", 0.3339, 0.5006, 0.5481], ["Si", 0.499, 0.8335, 0.5479], ["Si", 0.5002, 0.3339, 0.5482], ["Si", 0.6663, 0.6667, 0.5481], ["Si", 0.8344, 0.0008, 0.5474], ["Si", 0.667, 0.1667, 0.5478], ["Si", 0.8337, 0.5008, 0.5475], ["Si", 0.0, 0.8339, 0.5483], ["Si", 0.0001, 0.3341, 0.5475], ["C", 0.1667, 0.5, 0.5339], ["C", 0.3333, 0.8333, 0.5339], ["C", 0.1667, 1.0, 0.5339], ["C", 0.3333, 0.3333, 0.5339], ["C", 0.5, 0.6667, 0.5339], ["C", 0.5, 0.1667, 0.5339], ["C", 0.6667, 0.5, 0.5339], ["C", 0.8333, 0.8333, 0.5339], ["C", 0.6667, 1.0, 0.5339], ["C", 0.8333, 0.3333, 0.5339], ["C", 0.0, 0.6667, 0.5339], ["C", 0.0, 0.1667, 0.5339], ["Si", 0.1667, 0.5, 0.4923], ["Si", 0.3333, 0.8333, 0.4923], ["Si", 0.1667, 1.0, 0.4923], ["Si", 0.3333, 0.3333, 0.4923], ["Si", 0.5, 0.6667, 0.4923], ["Si", 0.5, 0.1667, 0.4923], ["Si", 0.6667, 0.5, 0.4923], ["Si", 0.8333, 0.8333, 0.4923], ["Si", 0.6667, 1.0, 0.4923], ["Si", 0.8333, 0.3333, 0.4923], ["Si", 0.0, 0.6667, 0.4923], ["Si", 0.0, 0.1667, 0.4923], ["C", 0.1667, 0.6667, 0.4784], ["C", 0.3333, 0.0, 0.4784], ["C", 0.1667, 0.1667, 0.4784], ["C", 0.3333, 0.5, 0.4784], ["C", 0.5, 0.8333, 0.4784], ["C", 0.5, 0.3333, 0.4784], ["C", 0.6667, 0.6667, 0.4784], ["C", 0.8333, 0.0, 0.4784], ["C", 0.6667, 0.1667, 0.4784], ["C", 0.8333, 0.5, 0.4784], ["C", 0.0, 0.8333, 0.4784], ["C", 0.0, 0.3333, 0.4784], ["Si", 0.1667, 0.6667, 0.4368], ["Si", 0.3333, 0.0, 0.4368], ["Si", 0.1667, 0.1667, 0.4368], ["Si", 0.3333, 0.5, 0.4368], ["Si", 0.5, 0.8333, 0.4368], ["Si", 0.5, 0.3333, 0.4368], ["Si", 0.6667, 0.6667, 0.4368], ["Si", 0.8333, 0.0, 0.4368], ["Si", 0.6667, 0.1667, 0.4368], ["Si", 0.8333, 0.5, 0.4368], ["Si", 0.0, 0.8333, 0.4368], ["Si", 0.0, 0.3333, 0.4368], ["C", 1.0, 0.5, 0.4231], ["C", 0.1667, 0.8333, 0.4231], ["C", 0.0, 0.0, 0.4231], ["C", 0.1667, 0.3333, 0.4231], ["C", 0.3333, 0.6667, 0.4231], ["C", 0.3333, 0.1667, 0.4231], ["C", 0.5, 0.5, 0.4231], ["C", 0.6667, 0.8333, 0.4231], ["C", 0.5, 1.0, 0.4231], ["C", 0.6667, 0.3333, 0.4231], ["C", 0.8333, 0.6667, 0.4231], ["C", 0.8333, 0.1667, 0.4231], ["Si", 1.0, 0.5, 0.3814], ["Si", 0.1667, 0.8333, 0.3814], ["Si", 0.0, 0.0, 0.3814], ["Si", 0.1667, 0.3333, 0.3814], ["Si", 0.3333, 0.6667, 0.3814], ["Si", 0.3333, 0.1667, 0.3814], ["Si", 0.5, 0.5, 0.3814], ["Si", 0.6667, 0.8333, 0.3814], ["Si", 0.5, 1.0, 0.3814], ["Si", 0.6667, 0.3333, 0.3814], ["Si", 0.8333, 0.6667, 0.3814], ["Si", 0.8333, 0.1667, 0.3814], ["C", 0.1667, 0.6667, 0.3676], ["C", 0.3333, 0.0, 0.3676], ["C", 0.1667, 0.1667, 0.3676], ["C", 0.3333, 0.5, 0.3676], ["C", 0.5, 0.8333, 0.3676], ["C", 0.5, 0.3333, 0.3676], ["C", 0.6667, 0.6667, 0.3676], ["C", 0.8333, 0.0, 0.3676], ["C", 0.6667, 0.1667, 0.3676], ["C", 0.8333, 0.5, 0.3676], ["C", 0.0, 0.8333, 0.3676], ["C", 0.0, 0.3333, 0.3676], ["H", 0.1667, 0.6667, 0.344], ["H", 0.3333, 0.0, 0.344], ["H", 0.1667, 0.1667, 0.344], ["H", 0.3333, 0.5, 0.344], ["H", 0.5, 0.8333, 0.344], ["H", 0.5, 0.3333, 0.344], ["H", 0.6667, 0.6667, 0.344], ["H", 0.8333, 0.0, 0.344], ["H", 0.6667, 0.1667, 0.344], ["H", 0.8333, 0.5, 0.344], ["H", 0.0, 0.8333, 0.344], ["H", 0.0, 0.3333, 0.344], ["Si", 0.9976, 0.4987, 0.9994], ["Si", 0.1657, 0.8318, 0.0007], ["Si", 0.9999, 0.9976, 0.0023], ["Si", 0.1583, 0.3292, 0.9998], ["Si", 0.3327, 0.6613, 0.9982], ["Si", 0.3318, 0.1664, 0.9998], ["Si", 0.5002, 0.4988, 0.9993], ["Si", 0.6665, 0.8281, 0.9987], ["Si", 0.497, 0.9949, 0.9999], ["Si", 0.6627, 0.3271, 0.0003], ["Si", 0.8302, 0.6613, 0.9999], ["Si", 0.8292, 0.1636, 0.9989], ["C", 0.1663, 0.6644, 0.0127], ["C", 0.3315, 0.9988, 0.0138], ["C", 0.1655, 0.1666, 0.0142], ["C", 0.3306, 0.495, 0.0128], ["C", 0.4991, 0.8281, 0.0127], ["C", 0.4986, 0.3317, 0.0132], ["C", 0.6659, 0.6638, 0.0137], ["C", 0.8312, 0.9978, 0.0131], ["C", 0.664, 0.1623, 0.0138], ["C", 0.8311, 0.4962, 0.0135], ["C", 0.9974, 0.8283, 0.0141], ["C", 0.9946, 0.3313, 0.0134], ["Si", 0.1668, 0.6662, 0.0549], ["Si", 0.3331, 0.9999, 0.0553], ["Si", 0.167, 0.1673, 0.0555], ["Si", 0.333, 0.4991, 0.0548], ["Si", 0.4999, 0.832, 0.0547], ["Si", 0.4994, 0.333, 0.0551], ["Si", 0.6664, 0.6662, 0.0552], ["Si", 0.8323, 0.9997, 0.0551], ["Si", 0.6665, 0.1659, 0.0552], ["Si", 0.833, 0.4992, 0.0553], ["Si", 0.9993, 0.8319, 0.0556], ["Si", 0.9986, 0.333, 0.0551], ["C", 0.1667, 0.5, 0.0691], ["C", 0.3333, 0.8333, 0.0691], ["C", 0.1667, 1.0, 0.0691], ["C", 0.3333, 0.3333, 0.0691], ["C", 0.5, 0.6667, 0.0691], ["C", 0.5, 0.1667, 0.0691], ["C", 0.6667, 0.5, 0.0691], ["C", 0.8333, 0.8333, 0.0691], ["C", 0.6667, 1.0, 0.0691], ["C", 0.8333, 0.3333, 0.0691], ["C", 0.0, 0.6667, 0.0691], ["C", 0.0, 0.1667, 0.0691], ["Si", 0.1667, 0.5, 0.1108], ["Si", 0.3333, 0.8333, 0.1108], ["Si", 0.1667, 1.0, 0.1108], ["Si", 0.3333, 0.3333, 0.1108], ["Si", 0.5, 0.6667, 0.1108], ["Si", 0.5, 0.1667, 0.1108], ["Si", 0.6667, 0.5, 0.1108], ["Si", 0.8333, 0.8333, 0.1108], ["Si", 0.6667, 1.0, 0.1108], ["Si", 0.8333, 0.3333, 0.1108], ["Si", 0.0, 0.6667, 0.1108], ["Si", 0.0, 0.1667, 0.1108], ["C", 0.1667, 0.6667, 0.1247], ["C", 0.3333, 0.0, 0.1247], ["C", 0.1667, 0.1667, 0.1247], ["C", 0.3333, 0.5, 0.1247], ["C", 0.5, 0.8333, 0.1247], ["C", 0.5, 0.3333, 0.1247], ["C", 0.6667, 0.6667, 0.1247], ["C", 0.8333, 0.0, 0.1247], ["C", 0.6667, 0.1667, 0.1247], ["C", 0.8333, 0.5, 0.1247], ["C", 0.0, 0.8333, 0.1247], ["C", 0.0, 0.3333, 0.1247], ["Si", 0.1667, 0.6667, 0.1662], ["Si", 0.3333, 0.0, 0.1662], ["Si", 0.1667, 0.1667, 0.1662], ["Si", 0.3333, 0.5, 0.1662], ["Si", 0.5, 0.8333, 0.1662], ["Si", 0.5, 0.3333, 0.1662], ["Si", 0.6667, 0.6667, 0.1662], ["Si", 0.8333, 0.0, 0.1662], ["Si", 0.6667, 0.1667, 0.1662], ["Si", 0.8333, 0.5, 0.1662], ["Si", 0.0, 0.8333, 0.1662], ["Si", 0.0, 0.3333, 0.1662], ["C", 1.0, 0.5, 0.18], ["C", 0.1667, 0.8333, 0.18], ["C", 0.0, 0.0, 0.18], ["C", 0.1667, 0.3333, 0.18], ["C", 0.3333, 0.6667, 0.18], ["C", 0.3333, 0.1667, 0.18], ["C", 0.5, 0.5, 0.18], ["C", 0.6667, 0.8333, 0.18], ["C", 0.5, 1.0, 0.18], ["C", 0.6667, 0.3333, 0.18], ["C", 0.8333, 0.6667, 0.18], ["C", 0.8333, 0.1667, 0.18], ["Si", 1.0, 0.5, 0.2216], ["Si", 0.1667, 0.8333, 0.2216], ["Si", 0.0, 0.0, 0.2216], ["Si", 0.1667, 0.3333, 0.2216], ["Si", 0.3333, 0.6667, 0.2216], ["Si", 0.3333, 0.1667, 0.2216], ["Si", 0.5, 0.5, 0.2216], ["Si", 0.6667, 0.8333, 0.2216], ["Si", 0.5, 1.0, 0.2216], ["Si", 0.6667, 0.3333, 0.2216], ["Si", 0.8333, 0.6667, 0.2216], ["Si", 0.8333, 0.1667, 0.2216], ["C", 0.1667, 0.6667, 0.2355], ["C", 0.3333, 0.0, 0.2355], ["C", 0.1667, 0.1667, 0.2355], ["C", 0.3333, 0.5, 0.2355], ["C", 0.5, 0.8333, 0.2355], ["C", 0.5, 0.3333, 0.2355], ["C", 0.6667, 0.6667, 0.2355], ["C", 0.8333, 0.0, 0.2355], ["C", 0.6667, 0.1667, 0.2355], ["C", 0.8333, 0.5, 0.2355], ["C", 0.0, 0.8333, 0.2355], ["C", 0.0, 0.3333, 0.2355], ["H", 0.1667, 0.6667, 0.2591], ["H", 0.3333, 0.0, 0.2591], ["H", 0.1667, 0.1667, 0.2591], ["H", 0.3333, 0.5, 0.2591], ["H", 0.5, 0.8333, 0.2591], ["H", 0.5, 0.3333, 0.2591], ["H", 0.6667, 0.6667, 0.2591], ["H", 0.8333, 0.0, 0.2591], ["H", 0.6667, 0.1667, 0.2591], ["H", 0.8333, 0.5, 0.2591], ["H", 0.0, 0.8333, 0.2591], ["H", 0.0, 0.3333, 0.2591], ["O", 0.8879, 0.6429, 0.818], ["O", 0.4448, 0.7643, 0.6962], ["O", 0.8539, 0.1757, 0.6386], ["Ga", 0.6695, 0.6608, 0.9383], ["O", 0.5183, 0.5468, 0.7069], ["O", 0.5922, 0.2736, 0.8009], ["O", 0.1919, 0.4954, 0.8191], ["Dy", 0.5795, 0.7079, 0.6698], ["O", 0.5282, 0.6672, 0.8045], ["O", 0.3511, 0.7398, 0.855], ["O", 0.7023, 0.0235, 0.9044], ["O", 0.3343, 0.2972, 0.8134], ["Ga", 0.8705, 0.5711, 0.7799], ["O", 0.78, 0.7994, 0.9061], ["O", 0.1653, 0.8381, 0.9638], ["O", 0.1383, 0.4988, 0.6975], ["O", 0.8276, 0.66, 0.6396], ["O", 0.9957, 0.5039, 0.6398], ["O", 0.5023, 0.504, 0.6416], ["Ga", 0.807, 0.4731, 0.9421], ["O", 0.0116, 0.9957, 0.9665], ["Dy", 0.1978, 0.121, 0.8736], ["Dy", 0.3409, 0.7145, 0.8057], ["O", 0.6743, 0.8618, 0.6371], ["O", 0.6757, 0.4999, 0.7646], ["Ga", 0.1652, 0.3113, 0.8156], ["Dy", 0.774, 0.229, 0.7993], ["O", 0.3778, 0.3135, 0.8975], ["O", 0.709, 0.9173, 0.8491], ["Dy", 0.5523, 0.8131, 0.8847], ["Dy", 0.7494, 0.6733, 0.7301], ["O", 0.6401, 0.3441, 0.6922], ["Ga", 0.837, 0.9892, 0.7147], ["O", 0.5079, 0.5087, 0.9629], ["Dy", 0.3484, 0.8784, 0.6746], ["O", 0.7101, 0.5258, 0.9141], ["Ga", 0.0081, 0.1703, 0.6608], ["O", 0.7371, 0.1846, 0.7483], ["Dy", 0.0927, 0.4899, 0.862], ["O", 0.5216, 0.0504, 0.7032], ["O", 0.4126, 0.0469, 0.7617], ["Ga", 0.6798, 0.8563, 0.81], ["Dy", 0.9691, 0.3416, 0.7343], ["O", 0.4953, 0.9921, 0.9646], ["Ga", 0.1538, 0.5107, 0.6578], ["O", 0.6082, 0.9724, 0.7952], ["Dy", 0.3394, 0.5808, 0.7259], ["O", 0.6466, 0.5502, 0.8554], ["O", 0.3462, 0.174, 0.6406], ["Dy", 0.5666, 0.261, 0.7413], ["O", 0.2064, 0.8272, 0.8054], ["O", 0.9922, 0.5026, 0.9621], ["O", 0.9564, 0.7294, 0.7556], ["Dy", 0.3637, 0.0942, 0.8067], ["O", 0.1544, 0.3472, 0.6397], ["O", 0.1067, 0.2528, 0.8545], ["O", 0.1366, 0.3254, 0.9638], ["Ga", 0.9818, 0.0366, 0.7789], ["Dy", 0.1932, 0.8592, 0.7511], ["Dy", 0.8803, 0.7168, 0.8728], ["O", 0.8145, 0.842, 0.6906], ["O", 0.9886, 0.1985, 0.7947], ["Dy", 0.8664, 0.994, 0.9327], ["O", 0.1622, 0.2072, 0.6862], ["O", 0.8764, 0.1586, 0.6947], ["O", 0.878, 0.3121, 0.8455], ["O", 0.1793, 0.3649, 0.7451], ["Dy", 0.6177, 0.1308, 0.9311], ["O", 0.3237, 0.1663, 0.9634], ["Ga", 0.2798, 0.8547, 0.8705], ["O", 0.5099, 0.0131, 0.6399], ["Dy", 0.0065, 0.8339, 0.6715], ["O", 0.3658, 0.2405, 0.725], ["O", 0.3277, 0.7402, 0.7557], ["O", 0.0016, 0.011, 0.6403], ["Ga", 0.1714, 0.0041, 0.9474], ["Dy", 0.6804, 0.1698, 0.6698], ["Ga", 0.773, 0.4981, 0.6655], ["O", 0.3882, 0.8864, 0.906], ["O", 0.1069, 0.9789, 0.9108], ["Dy", 0.8709, 0.1335, 0.8673], ["O", 0.9232, 0.4365, 0.7726], ["Dy", 0.4138, 0.3193, 0.6771], ["O", 0.5033, 0.608, 0.9085], ["Ga", 0.5497, 0.4737, 0.889], ["O", 0.1694, 0.8342, 0.6401], ["O", 0.0212, 0.9153, 0.8495], ["Ga", 0.992, 0.3353, 0.9348], ["Ga", 0.0308, 0.8406, 0.8126], ["O", 0.8481, 0.8706, 0.7961], ["O", 0.1586, 0.4913, 0.9115], ["O", 0.331, 0.0326, 0.855], ["Dy", 0.3152, 0.4266, 0.9319], ["O", 0.6884, 0.3436, 0.6385], ["O", 0.0021, 0.1966, 0.9098], ["Ga", 0.1855, 0.2144, 0.7264], ["O", 0.8354, 0.3462, 0.9176], ["O", 0.6976, 0.8608, 0.7398], ["Dy", 0.2118, 0.707, 0.9312], ["O", 0.6828, 0.8206, 0.9625], ["O", 0.0033, 0.0621, 0.7384], ["Dy", 0.5494, 0.9488, 0.7449], ["O", 0.8689, 0.6213, 0.6953], ["O", 0.1802, 0.8744, 0.703], ["O", 0.325, 0.6473, 0.9623], ["O", 0.1365, 0.0082, 0.7866], ["O", 0.3248, 0.6648, 0.6409], ["O", 0.0894, 0.6957, 0.8815], ["Dy", 0.5671, 0.4782, 0.8103], ["O", 0.82, 0.6439, 0.9632], ["O", 0.6636, 0.321, 0.9641], ["O", 0.8269, 0.1617, 0.962]]}, "definitions": "The barrier for holes is the channel's valence edge less the insulator's, and that for electrons is the insulator's conduction edge less the channel's. By our own rule, the glass's valence edge passes over one filled level for every 20 anions, which in oxides usually puts it 0.2 to 0.7 eV under the highest, and with nitrogen can put it further. Its conduction edge passes over up to as many empty levels that are spread over fewer than ten atoms.", "run_times": ["r²SCAN and HSE06 on the channel's crystal in our DFT code (8 atoms): 8 s on 16 vCPUs (Intel Xeon).", "melt, quench and vibrations of the glass with PET-MAD, 6 runs (105 atoms): 1,174 to 2,427 s each on 4 vCPUs (AMD EPYC, Intel Xeon).", "r²SCAN relaxation of the glass in our DFT code, 6 runs (105 atoms): 135 to 325 s each on 16 vCPUs (AMD EPYC, Intel Xeon).", "levels of the glass in our DFT code, once with HSE06 and twice with dielectric-dependent PBE0, 6 runs (105 atoms): 336 to 485 s each on 16 vCPUs (AMD EPYC, Intel Xeon).", "melt and quench of the insulator on the channel with PET-MAD, 10 runs (280 atoms): 1,109 to 2,265 s each on 16 vCPUs (AMD EPYC).", "r²SCAN relaxation of the stack in our DFT code, 10 runs (376 atoms): 251 to 474 s each on 16 vCPUs (AMD EPYC, Intel Xeon)."]}